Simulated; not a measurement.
{"formula": "RbOs2O6", "space_group": "Fd-3m", "property": "relaxed structure and ground state", "method": {"name": "RPBE", "program": "dft", "in_general": "The crystal is relaxed with density functional theory in a plane-wave PAW code, using RPBE, a GGA functional, with spin. DFT starts from a learned potential's guess (PET-MAD or PET-OMat) where that lies near the starting structure, and from the starting structure too where the guess goes far. A few collinear magnetic orders are tried wherever a moment survives, and the relaxation keeps the starting symmetry unless such an order lowers it. All this is at 0 K, for perfectly ordered crystals, without zero-point energy, spin–orbit coupling, a Hubbard U or long-range dispersion forces."}, "values": {"volume_Å3_per_atom": 15.1, "density_g_per_cm3": 6.87, "formation_energy_eV_per_atom": -1.083, "band_gap_eV": 0.0, "magnetic_order": "none"}, "structure": {"origin_choice": 2, "cell": {"a": 10.283}, "sites": [["Rb", "8a", 0.125, 0.125, 0.125], ["Os", "16d", 0.5, 0.5, 0.5], ["O", "48f", 0.4359, 0.125, 0.125]], "relaxed_in": "RPBE", "starting_structure": "a measured one from the Crystallography Open Database", "before_relaxation": {"space_group": "Fd-3m", "origin_choice": 2, "cell": {"a": 10.114}, "sites": [["Rb", "8a", 0.125, 0.125, 0.125], ["Os", "16d", 0.5, 0.5, 0.5], ["O", "48f", 0.4332, 0.125, 0.125]]}}, "measured": ["Measured at 300 K: a = 10.114 Å (Galati et al., Journal of Materials Chemistry, 2006; COD 7202515). The relaxed volume is 5.1% larger. In the measured cell, the relaxed fractional coordinates put every atom within 0.03 Å of its measured place."], "notes_on_the_results": {"notes": ["Relaxed RbOs₂O₆: space group Fd-3m, 18 atoms in the primitive cell, 15.10 Å³ per atom, 6.87 g/cm³", "Neighbours: Rb has 18 O (6 at 3.20 and 12 at 3.69 Å). Os has 6 O at 1.93 Å [OsO₆ octahedron]. O has 2 Os at 1.93 Å (140° apart) and 3 Rb (1 at 3.20 and 2 at 3.69 Å). The shortest Os–Os distance is 3.64 Å.", "Formation energy: −1.083 eV per atom, from bcc Rb (space group Im-3m), hcp Os (space group P6_3/mmc) and O₂ molecules.", "Magnetism: no moments. No lower state came from starting with parallel or opposed spins.", "Band gap (RPBE): none, so it is a metal. The density of states at the Fermi level, averaged over about 0.1 eV, is 0.31 per eV per atom."]}, "run_times": {"this_calculation": ["RPBE single point, 9 runs: from 9 s (18 atoms, 4×4×4 k-mesh, spin-polarised, light settings) to 1.9 min (36 atoms, 32 k-points, spin-polarised, light settings) on 4 vCPUs (Intel Xeon), summing to 7.1 min.", "RPBE relaxation (18 atoms, 6×6×6 k-mesh, 5 steps): 40 s on 4 vCPUs (Intel Xeon).", "RPBE single point with band energies (18 atoms, 6×6×6 k-mesh, bands at 47 k-points): 37 s on 4 vCPUs (Intel Xeon).", "Together these used 34 vCPU-minutes."]}}